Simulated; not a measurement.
{"formula": "Cu5Ge2", "space_group": "R-3m", "property": "optical response and colour of a metal", "method": {"name": "r²SCAN", "program": "dft", "known_error": "In our tests on 21 metals, its reflectance near 633 nm missed the measured one by 4 percentage points in the median, but by 19 to 28 in copper, TiN and AuAl₂, and in an earlier test by 38 in VN."}, "notes": ["The spectrum is that of independent particles, without local fields or spin–orbit coupling. The free electrons' damping isn't calculated, but taken as 0.1 eV. The transitions between bands are smeared by 0.1 eV, and their lifetimes, which would smooth peaks and dips, are left out.", "A reflectance is a flat surface's at normal incidence, and the colour is that of its mirror reflection in daylight. They and ε are means over polarisations. The film is free-standing and has that mean ε, and the sunlight is AM1.5G. The sphere is far smaller than the wavelength, and a value for a range is a mean over photon energy. The dip is the lowest clear local minimum from 390 to 750 nm, and its place is only rough.", "r²SCAN puts the filled d bands of Cu too high, so any transitions from them begin too low, in a true metal by some tenths of an eV.", "The lowest plasmon is taken as the first energy at which ε₁ rises through zero with an ε₂ under 2, or under 5 if that zero is sharp. The strongest peak of energy loss can lie far higher."], "values": {"unscreened_plasma_energy_of_free_electrons_eV": 7.53, "least_unscreened_plasma_energy_over_polarisations_eV": 7.11, "polarisation_of_plasmon_and_onset": "none, as they are those of the mean ε", "lowest_plasmon_eV": 2.34, "interband_onset_eV": null, "width_of_clear_window_above_plasmon_eV": 0.0, "reflectance_percent": {"450 nm": 36, "550 nm": 50, "633 nm": 83, "650 nm": 85}, "permittivity_at_633_nm": {"ε1": -9.0, "ε2": 2.9}, "dip_in_reflectance": {"wavelength_nm": 510, "reflectance_percent": 14}, "interband_ε2": {"0.5 eV": 92, "0.75 eV": 29, "1 eV": 11, "1.25 eV": 6.1, "1.5 eV": 3.9, "2 eV": 2.1, "3 eV": 14, "5 eV": 7.0}, "plasmonic_quality_−ε1/ε2_at_633_nm": 3.1, "colour_CIELAB": {"L*": 77, "a*": 34, "b*": 20, "C*": 39}, "sunlight_absorbed_by_an_opaque_piece_percent": 26, "daylight_through_a_10_nm_film_percent": 72, "width_of_hyperbolic_range_eV": 0.0, "absorption_of_a_small_sphere_in_water_um2_per_um3": {"400 to 700 nm": 27, "700 to 1350 nm": 1.7}, "mean_interband_ε2_from_800_to_2500_nm": 22}, "structure": {"cell": {"a": 4.067, "c": 19.77}, "sites": [["Cu", "3a", 0, 0, 0], ["Cu", "6c", 0, 0, 0.1268], ["Cu", "6c", 0, 0, 0.3788], ["Ge", "6c", 0, 0, 0.2491]], "relaxed_in": "r²SCAN", "starting_structure": "a calculated one from the Alexandria database"}, "ground_state": {"method": "r²SCAN", "program": "dft", "energy_above_hull_meV_per_atom": 82, "magnetic_order": "none"}, "notes_on_the_results": {"notes": ["The free electrons' plasma energy is 7.53 eV (7.7 across c and 7.1 along c). With the transitions between bands, the lowest plasmon lies at 2.34 eV, where the mean ε₁ rises through zero and ε₂, with the free electrons' part, is 2.2. With such a loss a zero counts only if its width is under a fifth of its energy, and this one's width is 0.17 eV, which depends on the assumed damping. By axis, the lowest plasmons are: 2.32 eV across c and 2.37 eV along c.", "Up to 8 eV, the mean ε₂ of the transitions between bands has a local peak of 15 at 3.6 eV. It is already over 1 at 0.3 eV, the lowest energy that is looked at, so no onset is given. It is over 1 at the plasmon, so no clear window, in which it would stay under 1, opens there.", "At 633 nm, depending on the polarisation, it reflects 85% across c and 81% along c, a contrast of 4 points.", "Between 0.5 and 5 eV, a small sphere of it in water absorbs with its most prominent peak at 2.19 eV, where its cross-section for each volume is 104 μm² per μm³ and ε is −3.3 + 2.0i for the polarisation that absorbs most. The sphere's plasmon needs ε₁ near −3.5 and a small ε₂.", "From 3.52 eV to 3.68 eV, ε₁ is negative for one polarisation and positive for another. But to count as hyperbolic it has to be larger in size than ε₂ in both, and no such range is 0.05 eV wide. Within that stretch it comes nearest at 3.63 eV, where ε is −1.3 + 15i across c and 1.2 + 15i along c.", "The remaining notes are on the crystal's structure and ground state.", "Another structure of this formula, one from Alexandria in space group Cmcm, lies 8 meV per atom below the crystal."]}, "run_times": {"this_property": ["r²SCAN single point with independent-particle optics (7 atoms, 784 k-points, 31 empty bands, k·p interpolation between the k-points): 7.2 min on 4 vCPUs (AMD EPYC)."]}}